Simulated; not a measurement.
{"formula": "YBiO4", "space_group": "P2/c", "property": "vacancy", "of": {"defect": "O vacancy", "site": ["O", "4g", 0.2442, 0.0593, 0.5709], "charge": 0}, "method": {"name": "r²SCAN supercell, relaxed in a fixed cell", "program": "dft", "known_error": "In 25 pure metals the vacancy's energy was 0.3 eV from the measured one on average and up to 1.1 eV off, and O's in twelve oxides 0.8 eV and up to 1.9; no alloy or metallic compound was checked, and of magnetic compounds only two oxides, whose O vacancies were 0.3 and 0.9 eV too high."}, "notes": ["It is in a supercell of 96 atoms that repeats every 11.0 Å.", "In the compound the chemical potential of O is at most its element's, and wherever it is lower, the vacancy costs less by as much.", "Only the neutral defect was calculated, though in a crystal with a gap a charged one may cost less.", "An element's sites are numbered in the order in which the structure lists them.", "The values leave out spin–orbit coupling.", "The remaining notes are on the crystal's structure and ground state.", "The gap in r²SCAN is typically 20 to 30% too narrow, by our tests."], "values": {"formation_energy_with_its_atom_put_in_its_element_eV": 1.07, "the_same_with_no_atom_moved_eV": 2.4, "element_as": "O₂ molecules", "change_of_net_moment_muB": 0.0}, "structure": {"cell": {"a": 5.251, "b": 5.509, "c": 5.469, "beta": 94.39}, "sites": [["Y", "2e", 0, 0.2341, 0.25], ["Bi", "2f", 0.5, 0.7147, 0.25], ["O", "4g", 0.2442, 0.0593, 0.5709], ["O", "4g", 0.2529, 0.4508, 0.9779]], "relaxed_in": "r²SCAN", "starting_structure": "a calculated one, made by putting other elements into a structure from the Materials Project or the Crystallography Open Database and relaxing it with the learned potential PET-OMat"}, "ground_state": {"method": "r²SCAN", "program": "dft", "energy_above_hull_meV_per_atom": 0, "magnetic_order": "none"}, "notes_on_the_results": {"notes": ["Of the sites that DFT relaxed, the cheapest is O1.", "Relaxing moves the nearest atoms: 1 Bi by 0.06 Å inwards; 2 Y by 0.19 Å outwards on average.", "The crystal's gap in r²SCAN is 1.18 eV, and the vacancy leaves 2.0 electrons in it, about 0.5 eV above the valence band.", "A learned potential (PET-OMat) gave DFT its first guesses, and found no other low minimum by pushing the atoms around this vacancy. Also relaxed: O2, 0.25 eV higher (its largest move is O's 0.41 Å, its shortest new contact is Bi–O at 2.38 Å and its highest filled level lies about 0.4 eV above the valence band)."]}, "run_times": {"this_property": ["The learned potential PET-OMat, relaxations of a supercell with a vacancy (95 atoms, 2 defect positions): 1.7 min on 16 vCPUs (AMD EPYC).", "r²SCAN relaxation in a fixed cell, 5 runs (4 k-points): from 30 s (96 atoms, 6 steps) to 48 s (95 atoms, 11 steps) on 16 vCPUs (AMD EPYC), summing to 3.0 min.", "r²SCAN single point, 11 runs (95 atoms): from 17 s (4 k-points) to 49 s (16 k-points) on 16 vCPUs (AMD EPYC), summing to 5.3 min.", "r²SCAN single point, 2 runs (12 atoms): 8 s (32 k-points) and 14 s (128 k-points) on 4 vCPUs (AMD EPYC).", "Together these used 2.7 vCPU-hours.", "Its runs, timed or not, include those on the perfect crystal, but not any shared ones behind its element's energy."]}}